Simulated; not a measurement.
{"formula": "Rb2TeO3", "space_group": "C2/m", "property": "large polarons", "method": {"name": "r²SCAN, by Fröhlich's model and Feynman's solution of it, from the band masses, the Born charges and the vibrations at Γ", "program": "dft", "known_error": "In our tests on six simple semiconductors and halides, the electrons' coupling lay within 20% of the value that follows from measurements in five (listed by Devreese, arXiv:cond-mat/0004497) and was half of it in CuCl (whose measured phonon we took from memory), and holes, edges of d or f bands and compounds of Pb, Bi or Po weren't tested."}, "notes": ["Spin–orbit coupling is left out. Where an edge is made of the levels of Te, other than s levels, it can change that carrier's mass severalfold, and the other values change with the mass.", "Masses are in electron masses, at the polar phonons' energy from each band edge, and α is the Fröhlich coupling. The model leaves out short-range forces, which can trap a carrier whatever its α.", "Here k is in the reciprocal vectors of the cell that is given.", "The remaining notes are on the crystal's structure and ground state.", "A real form can lie above another if it is made at high pressure or temperature. DFT can also misrank two forms, as r²SCAN puts rutile above anatase, and hcp Co above bcc.", "The gap in r²SCAN is typically 20 to 30% too narrow, by our tests."], "caution": "Some of these results are doubtful; see the notes after them.", "structure": {"cell": {"a": 11.636, "b": 6.448, "c": 7.506, "beta": 93.78}, "sites": [["Rb", "2a", 0, 0, 0], ["Rb", "2c", 0, 0, 0.5], ["Rb", "4i", 0.3187, 0, 0.3663], ["Te", "4i", 0.3353, 0, 0.8452], ["O", "4i", 0.1822, 0, 0.7594], ["O", "8j", 0.1095, 0.2775, 0.2812]], "relaxed_in": "r²SCAN", "starting_structure": "a calculated one from the Materials Project"}, "values": {"electron_frohlich_coupling": null, "electron_polaron_binding_meV": null, "electron_polaron_mass_m_e": null, "hole_frohlich_coupling": null, "hole_polaron_binding_meV": null, "hole_polaron_mass_m_e": null, "mean_longitudinal_polar_phonon_meV": null}, "ground_state": {"method": "r²SCAN", "program": "dft", "energy_above_hull_meV_per_atom": 11, "magnetic_order": "none"}, "notes_on_the_results": {"notes": ["A vibration at Γ is imaginary, at 56i cm⁻¹, so the crystal would distort. That vibration's kinetic energy is 95% O.", "ε∞ is 2.67. What follows is for the undistorted crystal, and leaves out any vibration that stays imaginary with the long wave's own field. By the others, 1/ε∞ − 1/ε₀, as a mean over directions, is 0.258. The longitudinal polar modes that screen most lie between 8 and 94 meV. One mean stands for them only roughly. Of all this, only ε∞ counts as a value.", "Electrons, at a point near k = (0, 0.58, 0): the conductivity mass is 1.2, and α uses ⟨√m⟩² = 1.2. Summed over the polar modes, α is 7.57, and with a mean phonon of 22 meV the length √(ħ/2mω) is 12.0 Å. The polaron is bound by 197 meV, and its mass is 41. The polaron's binding and mass are unsure, since so strongly coupled a carrier may well trap itself and hop, which a large polaron's model doesn't describe. None of these numbers for the electrons counts as a value, since the crystal would distort.", "Holes, at the zone-boundary point k = (0.5, 0.5, −0.5): the conductivity mass is 3.5, and α uses ⟨√m⟩² = 4.2. Summed over the polar modes, α is 14.43, and with a mean phonon of 22 meV the length √(ħ/2mω) is 6.5 Å. The polaron is bound by 540 meV, and its mass is 5800. With the band's anisotropy, the coupling is taken to add to the polaron's mass as α = 17.67 would in a round band. By direction and band, the masses run from about 1.8 to 13 or more, so one mass stands for them only roughly. The polaron's binding and mass are unsure, since so strongly coupled a carrier may well trap itself and hop, which a large polaron's model doesn't describe. None of these numbers for the holes counts as a value, since the crystal would distort, and since in r²SCAN another valley at a point near k = (0.23, 0, −0.39), or a flat stretch of the band, lies within 0.05 eV of their edge, and the model leaves that out.", "The remaining notes are on the crystal's structure and ground state.", "The crystal lies 11 meV per atom above another structure of this formula, one built by analogy with a form of K₂TeO₃, in space group P-3."]}, "run_times": {"this_property": ["r²SCAN DFPT Γ-point phonons, permittivity and Born charges with their ground state (12 atoms, 36 k-points, further k-points of its own for the field's response): 26 s on 16 vCPUs (AMD EPYC).", "r²SCAN single point with band energies, 2 runs (12 atoms, 36 k-points): 8 s (bands at 196 k-points) and 12 s (bands at 189 k-points) on 16 vCPUs (AMD EPYC).", "r²SCAN single point with band energies, 3 runs (12 atoms, 36 k-points): from 8 s (bands at 10 k-points) to 10 s (bands at 17 k-points) on 4 vCPUs (Intel Xeon), summing to 27 s.", "Together these used 14 vCPU-minutes."]}}